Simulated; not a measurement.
{"formula": "C8H13CdCl2N5O4", "space_group": "P-1", "property": "Bader charges", "method": {"name": "r²SCAN+rVV10, with Bader's analysis of the density", "program": "our DFT code", "known_error": "In our tests on over 100 crystals, our DFT code's and VASP's mean charges of an element differed by 0.01 e in the median, and by about 0.3 e at most, in perchlorates, where our DFT code's match a calculation with all the electrons."}, "notes": ["Sites are numbered by element in the order of the structure's list, and are given only where an element's atoms differ by 0.05 e or more.", "A Bader charge is not an oxidation state: in a salt it's usually smaller, and in an alloy it also counts how the atoms share the space.", "Our own script averages the atoms' charges, and gives any maximum of the density on a bond between two like atoms of a non-metal or metalloid to those atoms.", "The remaining notes are on the crystal's structure and ground state.", "The gap in r²SCAN+rVV10 is typically 20 to 30% too narrow, by our tests."], "values": {"mean_charges_e": {"Cd": 1.27, "C": 0.93, "O": -1.21, "N": -1.3, "H": 0.31, "Cl": -0.68}, "charges_of_unlike_sites_e": {"C1": 1.09, "C2": 1.39, "C3": 0.46, "C4": 1.03, "C5": 0.86, "C6": 1.69, "C7": 0.5, "C8": 0.42, "O1": -1.26, "O2": -1.25, "O3": -1.2, "O4": -1.13, "N1": -1.28, "N2": -1.33, "N3": -1.34, "N4": -1.29, "N5": -1.26, "H1": 0.15, "H2": 0.63, "H3": 0.1, "H4": 0.54, "H5": 0.64, "H6": 0.04, "H7": 0.12, "H8": 0.63, "H9": 0.07, "H10": 0.06, "H11": 0.05, "H12": 0.46, "H13": 0.48}, "mean_basin_volumes_Å3": {"Cd": 15.7, "C": 7.0, "O": 15.4, "N": 14.5, "H": 4.3, "Cl": 32.5}}, "structure": {"cell": {"a": 7.259, "b": 7.752, "c": 12.328, "alpha": 85.18, "beta": 75.62, "gamma": 79.28}, "sites": [["Cd", "2i", 0.2238, 0.4909, 0.0576], ["C", "2i", 0.0335, 0.2093, 0.7803], ["C", "2i", 0.0781, 0.6003, 0.6139], ["C", "2i", 0.0795, 0.4342, 0.6707], ["C", "2i", 0.2013, 0.2907, 0.6156], ["C", "2i", 0.2748, 0.9697, 0.6735], ["C", "2i", 0.3164, 0.4438, 0.4617], ["C", "2i", 0.3818, 0.0933, 0.1494], ["C", "2i", 0.4223, 0.9597, 0.8266], ["O", "2i", 0.0215, 0.2554, 0.3536], ["O", "2i", 0.2163, 0.9242, 0.4087], ["O", "2i", 0.3087, 0.2703, 0.1816], ["O", "2i", 0.4489, 0.95, 0.7072], ["N", "2i", 0.024, 0.6204, 0.226], ["N", "2i", 0.1689, 0.1478, 0.687], ["N", "2i", 0.2031, 0.5934, 0.5087], ["N", "2i", 0.3218, 0.2873, 0.5143], ["N", "2i", 0.4287, 0.4596, 0.3578], ["H", "2i", 0.0154, 0.877, 0.1491], ["H", "2i", 0.1214, 0.0306, 0.4074], ["H", "2i", 0.1812, 0.8823, 0.7234], ["H", "2i", 0.2077, 0.7138, 0.4654], ["H", "2i", 0.1946, 0.2693, 0.2458], ["H", "2i", 0.2836, 0.0068, 0.1957], ["H", "2i", 0.3109, 0.9409, 0.585], ["H", "2i", 0.3397, 0.9633, 0.3774], ["H", "2i", 0.3271, 0.8681, 0.8693], ["H", "2i", 0.3589, 0.0932, 0.8532], ["H", "2i", 0.3927, 0.0845, 0.0601], ["H", "2i", 0.4029, 0.5684, 0.3087], ["H", "2i", 0.4716, 0.3467, 0.3156], ["Cl", "2i", 0.0318, 0.7177, 0.9451], ["Cl", "2i", 0.4901, 0.6517, 0.0994]], "relaxed_in": "r²SCAN+rVV10", "starting_structure": "a measured one from the Crystallography Open Database"}, "ground_state": {"method": "r²SCAN+rVV10", "program": "our DFT code", "energy_above_hull_meV_per_atom": 163, "magnetic_order": "none"}, "run_times": {"this_property": ["Our DFT code, r²SCAN+rVV10 single point with Bader charges (66 atoms, 75 k-points): 54 s on 16 vCPUs (AMD EPYC)."]}}